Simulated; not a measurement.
{"formula": "LiSrRhH6", "space_group": "F-43m", "property": "refractive index and optical absorption", "method": {"name": "r²SCAN by independent particles, moved to HSE06's gap, without excitons, local fields, phonons or spin–orbit coupling", "program": "our DFT code", "known_error": "In our tests on 54 crystals with direct gaps over 1.2 eV, it missed the refractive index measured below the gap by 3% on average, while Abbe numbers were about a quarter too high, and absorption near the edge was often only half the measured."}, "notes": ["If this gap lies between the filled and the empty d levels of Rh, excitations within that shell can absorb light far below it.", "The onsets share the error of HSE06's gap. In our tests on 13 compounds of Ru, Rh or Os without moments, to which it gave under 2.3 eV, HSE06's gap was always wider than the measured one, by 0.35 eV on average.", "The remaining notes are on the crystal's structure and ground state.", "The gap in r²SCAN is typically 20 to 30% too narrow, by our tests."], "caution": "Some of these results are doubtful; see the notes after them.", "structure": {"cell": {"a": 7.294}, "sites": [["Li", "4a", 0, 0, 0], ["Sr", "4b", 0.5, 0.5, 0.5], ["Rh", "4c", 0.25, 0.25, 0.25], ["H", "24g", 0.0233, 0.25, 0.25]], "relaxed_in": "r²SCAN", "starting_structure": "a calculated one, made by putting other elements into a structure from the Materials Project or the Crystallography Open Database and relaxing it with the learned potential PET-OMat"}, "values": {"refractive_index_at_long_wavelengths": 1.95, "electronic_permittivity": 3.82, "refractive_index_at_589_nm": 2.01, "abbe_number": 27, "onset_of_direct_absorption_at_1_per_μm_eV": 4.94, "onset_above_band_gap_eV": 0.67, "onset_of_direct_absorption_at_10_per_μm_eV": 5.21, "direct_absorption_at_589_nm_per_μm": 0, "efficiency_of_an_ideal_solar_cell_0.5_μm_thick_by_direct_absorption_percent": 0.0}, "ground_state": {"method": "r²SCAN", "program": "our DFT code", "energy_above_hull_meV_per_atom": 0, "magnetic_order": "none"}, "repeats": [{"of": "an absorption spectrum", "report": ["Optical spectrum by independent particles, in VASP with r²SCAN, on the structure that r²SCAN relaxed in our DFT code, without excitons, local fields, phonons or spin–orbit coupling. It takes from our DFT code what the highest bands add to ε₁. VASP's own direct gap at our DFT code's k-point is 3.52 eV, against 3.52 in our DFT code. VASP's spectrum is moved to the first run's gaps in HSE06, which weren't repeated here.", "It gives: Kane energy of the transition across the least direct gap, 0.02 eV; photon energy at which absorption reaches 1 per μm, 4.95 eV; height of the onset of absorption above the band gap, 0.67 eV; absorption coefficient at 589 nm, 0.00 per μm; spread of the onset of absorption between polarisations, 0.00 eV; refractive index at 589 nm, 2.01; birefringence at 589 nm, 0.000; electronic permittivity by independent particles, 3.82; Abbe number, 26.8; long-wave birefringence by independent particles, 0.000; limiting solar efficiency of a film 500 nm thick, 0.0%."]}], "notes_on_the_results": {"notes": ["Every transition is moved up by 1.11 eV, which makes the least direct gap 4.63 eV, as in HSE06. The band gap in HSE06 is 4.28 eV, and without phonons nothing is absorbed between the two.", "The transition across r²SCAN's least direct gap, at X, is weak: its Kane energy 2|p|²/m is 0.02 eV, as a mean over polarisations. That is summed over the 2 transitions within about 0.03 eV of the lowest. The first transition at that point whose mean Kane energy is 1 eV or more lies 0.53 eV higher.", "Direct absorption that is under 1 per μm, but can still matter in a thick piece, begins at the least direct gap of 4.63 eV.", "Up to 12 eV, the mean ε₂, smoothed by 0.1 eV, has peaks of 8.3 at 6.7 eV, 6.6 at 9.2 eV, 2.7 at 10.7 eV and 3.4 at 11.7 eV.", "Spin–orbit coupling, which is left out, narrows the least direct gap by 0.06 eV, and may move the onsets by as much."]}, "run_times": {"this_property": ["Our DFT code, HSE06 single point with band energies (9 atoms, 4×4×4 k-mesh, bands at 1 k-point): 9 s on 16 vCPUs (AMD EPYC).", "Our DFT code, r²SCAN single point with independent-particle optics (9 atoms, 6×6×6 k-mesh, 52 bands, k·p interpolation between the k-points): 17 s on 4 vCPUs (AMD EPYC).", "Our DFT code, r²SCAN single point with independent-particle optics (9 atoms, 6×6×6 k-mesh, 1 k-point for the optics, 25 empty bands): 7 s on 4 vCPUs (Intel Xeon).", "Together these used 4.0 vCPU-minutes."]}}